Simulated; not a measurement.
{"molecule": "VO(NH2)2", "what": "How diamidooxovanadium ionises, takes up an electron and breaks into ions, in the gas", "formula": "H4N2OV", "ligands": {"NH2": "amido"}, "about": "Each species is calculated as one molecule in vacuum, in its lowest form found. Molecules are chosen to fill series, and some have never been made.", "series": ["The ions of MO(NH2)2, in the gas", "The ions of V(O)X2, in the gas", "The ions of VO(NH2)ₙ, in the gas", "Ions by the loss of O from MO(NH2)2, in the gas", "Ions by the loss of O from V(O)X2, in the gas", "Ions by the loss of O from VO(NH2)ₙ, in the gas", "Ions by the loss of NH2 from MO(NH2)2, in the gas", "Ions by the loss of X from V(O)X2, in the gas", "Ions by the loss of NH2 from VO(NH2)ₙ, in the gas"], "method": {"program": "PySCF 2.15.1, with density fitting. Our own code converges most of its orbitals, by direct minimisation, moves the atoms, and does some of its sums in a faster order.", "structures": "Relaxed in ωB97X-D3(BJ) and def2-TZVP (def2-SVP on C and H past 12 atoms), with core potentials beyond Kr, and with diffuse s and p functions for an anion. Differences of its forces gave the harmonic vibrations. Hirshfeld's charges and spins rest on spherical, spin-restricted Hartree–Fock atoms in their ground configurations, with fractional fillings.", "search": "A neutral's shapes, conformers and spins were searched with the learned potential OrbMol-v2, and then with DFT. Each ion was relaxed in its likely spins, first in def2-SVP, from the neutral's structure, from forms that the potential proposed and, with up to 8 atoms, from stretched and bent ones. It's the lowest form that any start reached, even if its bonds changed. Other isomers weren't searched for, and may lie lower.", "energies": "Differences of single points on those structures, with all electrons and scalar relativity (X2C), in x2c-TZVPPall with diffuse s, p and d functions (on H, x2c-TZVPall with a diffuse s). Each electronic state is the lowest found in ωB97X-D3(BJ), and the other methods start from it. Open shells are unrestricted, and so is a singlet where that was found to lower it. The main method is ωB97M-V, whose VV10 term is added after convergence, and B2GP-PLYP is a double hybrid. Each species has the spin that is lowest in ωB97M-V, unless all three other functionals put another lower. PBE0, and r²SCAN more so, tend to spread a hole or an extra electron too widely, which makes such ions too stable. An anion counts only if it holds its electron, in ωB97M-V and at its own structure, since the energy of one that doesn't depends on the basis.", "CCSD(T)": "On BHandHLYP's determinant of the same state, in x2c-QZVPPall with diffuse s to f functions (on H, x2c-TZVPPall with diffuse s and p). The empty orbitals are cut to the natural ones with fillings over about 10⁻⁴, and MP2 adds the rest. The valence is correlated, with the outer core of groups 1 to 12 and the filled d shell of groups 13 and 14. It isn't extrapolated to a complete basis.", "shared_terms": "Every method's value includes the same spin–orbit shift, from two-component X2C with Boettger's screening, in a split-valence basis, with 30% exact and 70% non-collinear Slater exchange, whose spin part is scaled where a transition metal's spin would otherwise change. In tests that scaling itself lowered a state by up to 0.14 eV (2% of an ionisation energy), and which states had it isn't recorded. The shift can also miss much of a degenerate level's lowering, which matters most in small radicals of heavy metals. Adiabatic values and thresholds are for 0 K, with the same unscaled zero-point energies. Vertical ones have none. An affinity is positive where the anion lies below the neutral.", "neutrals_whose_search_was_refined_in_PBE0-D3(BJ)_in_dft": ["VO(NH2)2", "NH2"]}, "checks_against_measurements": ["On 24 measured vertical ionisation energies of transition metals' compounds (d⁰ and d¹⁰ halides and oxides, metallocenes and two carbonyls), ωB97M-V is off by a mean of 0.22 eV (2.3%), which passes the limit of 5% that was set beforehand, as do its trends. It had no case like this one, so this counts as unchecked.", "On 23 measured adiabatic ionisation energies of transition metals' compounds (small oxides, carbonyls, Cp compounds and three monofluorides), ωB97M-V is off by a mean of 0.22 eV (2.9%), which passes the limit of 5% that was set beforehand, as do its trends. It had no case like this one, so this counts as unchecked.", "On 36 measured adiabatic electron affinities of transition metals' compounds (mostly oxides and carbonyls, with only two halides), ωB97M-V is off by a mean of 0.20 eV (9.8%), which passes the limit of 12% that was set beforehand, as do its trends. It had no case like this one, so this counts as unchecked.", "On 14 measured vertical detachment energies (two thirds of them of metal halides' closed-shell anions), ωB97M-V is off by a mean of 0.13 eV (2.7%), but that is too few to judge. It gave no value for 1 more. Its mean signed error is -2.0%, and its largest is 0.22 eV. Its differences between related molecules are 17% off, and 5 of the 5 that are clearly not zero have the right sign. The other methods' mean errors are PBE0-D3(BJ) 11.1% on 14, r²SCAN-D4 15.0% on 14, B2GP-PLYP-D3(BJ) 5.4% on 14, CCSD(T) 1.2% on 14.", "On 16 measured thresholds of dissociative ionisation (of halomethanes, three hydrides and three carbonyls), ωB97M-V is off by a mean of 0.25 eV (2.1%), which passes the limit of 3% that was set beforehand, as do its trends. It had no case like this one, so this counts as unchecked.", "Vertical affinities and the other thresholds have no check of their own."], "check_of_the_search": "120 of these molecules, of up to 25 atoms, were drawn at random and calculated again from other starts, with twice the search. Of 63 main-group ones, 59 kept their ionisation energies and adiabatic affinity within 0.05 eV (about 0.5% of an ionisation energy), and in 1 a value changed by over 0.2 eV or only one search found the ion. Of 57 with a transition metal, 54 kept their ionisation energies and adiabatic affinity within 0.05 eV (about 0.5% of an ionisation energy), and in none a value changed by over 0.2 eV or only one search found the ion.", "check_in_a_second_code": "Psi4 1.11 repeated ωB97M-V's single points for 56 small molecules drawn at random, from its own first guess and with no search for the electronic state. Of 99 adiabatic ionisation energies and affinities, 88 agree within 0.02 eV (about 0.2% of an ionisation energy, or 1% of an affinity), and 9 differ by over 0.1 eV. In 8 of those Psi4's total energies are the higher, as they would be if it stopped in a higher state. The median difference is 0.3 meV. ", "doubts": ["Some of these results are doubtful; see the notes after them."], "ionisation": {"vertical_ionisation_energy": {"eV": {"ωB97M-V": 8.31, "PBE0-D3(BJ)": 8.2, "r²SCAN-D4": 7.87, "B2GP-PLYP-D3(BJ)": 7.39, "CCSD(T)": 7.86}, "agreement": "They agree on its sign, and span 0.92 eV (11% of ωB97M-V's).", "of_which_eV": {"spin–orbit": 0.0}}, "adiabatic_ionisation_energy": {"eV": {"ωB97M-V": 8.02, "PBE0-D3(BJ)": 7.91, "r²SCAN-D4": 7.63, "B2GP-PLYP-D3(BJ)": 7.27, "CCSD(T)": 7.63}, "agreement": "They agree on its sign, and span 0.75 eV (9% of ωB97M-V's).", "of_which_eV": {"zero-point": 0.06, "spin–orbit": 0.0}}, "the_ion's_relaxation_from_the_neutral's_structure_in_ωB97M-V_eV": -0.36, "the_orbital_that_is_emptied_in_ωB97M-V": {"percent_on": {"V 3d": 78, "V 4s": 12, "N 2p": 4}, "rms_radius_Å": 1.1, "without_that_electron_it_is_a": "singlet"}}, "attachment": {"vertical_electron_affinity": {"eV": {"ωB97M-V": 0.44, "PBE0-D3(BJ)": 0.18, "r²SCAN-D4": 0.16, "B2GP-PLYP-D3(BJ)": 0.06, "CCSD(T)": 0.36}, "agreement": "They agree on its sign, and span 0.38 eV (86% of ωB97M-V's).", "of_which_eV": {"spin–orbit": 0.0}}, "adiabatic_electron_affinity": {"eV": {"ωB97M-V": 0.93, "PBE0-D3(BJ)": 0.83, "r²SCAN-D4": 0.58, "B2GP-PLYP-D3(BJ)": 0.55, "CCSD(T)": 0.71}, "agreement": "They agree on its sign, and span 0.38 eV (41% of ωB97M-V's).", "of_which_eV": {"zero-point": 0.1, "spin–orbit": 0.0}}, "anion's_vertical_detachment_energy": {"eV": {"ωB97M-V": 1.68, "PBE0-D3(BJ)": 1.59, "r²SCAN-D4": 1.31, "B2GP-PLYP-D3(BJ)": 1.29, "CCSD(T)": 1.42}, "agreement": "They agree on its sign, and span 0.39 eV (23% of ωB97M-V's).", "of_which_eV": {"spin–orbit": 0.0}}, "the_ion's_relaxation_from_the_neutral's_structure_in_ωB97M-V_eV": -0.38, "the_extra_electron's_orbital_in_the_relaxed_anion_in_ωB97M-V": {"percent_on": {"V 3d": 81, "N 2p": 8}, "rms_radius_Å": 1.2, "without_that_electron_it_is_a": "doublet"}}, "breaking": {"a_threshold_is": "The least energy that an electron has to bring, for two parts at rest in their lowest forms. An ion can appear later than that, since no barrier or rate of breaking is calculated, and attachment happens only at the molecule's resonances, which aren't calculated either. A negative threshold means that the step gives out energy. To break a bond into neutrals or an ion pair, an electron usually has to excite the molecule first, which can take several eV more than the energy given. Only the breaks that are listed were calculated, and another, such as one within a ligand or the loss of H2 or HX, may need less.", "breaks": [{"parts": [{"species": "V(NH2)2", "name": "diamidovanadium", "spins": {"V(NH2)2": "quartet", "V(NH2)2⁺": "triplet", "V(NH2)2⁻": "quintet"}, "in_ωB97M-V_eV": {"adiabatic ionisation energy": 6.96, "adiabatic electron affinity": 0.23}}, {"species": "O", "name": "oxygen atom", "spins": {"O": "triplet", "O⁺": "quartet", "O⁻": "doublet"}, "in_ωB97M-V_eV": {"adiabatic ionisation energy": 13.79, "adiabatic electron affinity": 1.47}}], "thresholds": [{"bond dissociation energy at 0 K": "VO(NH2)2 → V(NH2)2 + O", "eV": {"ωB97M-V": 6.38, "PBE0-D3(BJ)": 6.36, "r²SCAN-D4": 7.01, "B2GP-PLYP-D3(BJ)": 7.0, "CCSD(T)": 6.99}, "agreement": "They agree on its sign, and span 0.65 eV (10% of ωB97M-V's).", "of_which_eV": {"zero-point": -0.15, "spin–orbit": 0.0}}, {"dissociative ionisation": "e⁻ + VO(NH2)2 → V(NH2)2⁺ + O + 2 e⁻", "eV": {"ωB97M-V": 13.35, "PBE0-D3(BJ)": 13.26, "r²SCAN-D4": 13.74, "B2GP-PLYP-D3(BJ)": 13.88, "CCSD(T)": 13.88}, "agreement": "They agree on its sign, and span 0.62 eV (5% of ωB97M-V's).", "of_which_eV": {"zero-point": -0.11, "spin–orbit": 0.0}, "dissociation_energy_of_VO(NH2)2⁺_into_these_in_ωB97M-V_eV": 5.33}, {"dissociative ionisation": "e⁻ + VO(NH2)2 → V(NH2)2 + O⁺ + 2 e⁻", "eV": {"ωB97M-V": 20.17, "PBE0-D3(BJ)": 20.19, "r²SCAN-D4": 20.7, "B2GP-PLYP-D3(BJ)": 20.64, "CCSD(T)": 20.49}, "agreement": "They agree on its sign, and span 0.53 eV (3% of ωB97M-V's).", "of_which_eV": {"zero-point": -0.15, "spin–orbit": 0.0}, "dissociation_energy_of_VO(NH2)2⁺_into_these_in_ωB97M-V_eV": 12.15}, {"dissociative attachment": "e⁻ + VO(NH2)2 → V(NH2)2⁻ + O", "eV": {"ωB97M-V": 6.15, "PBE0-D3(BJ)": 6.03, "r²SCAN-D4": 6.72, "B2GP-PLYP-D3(BJ)": 6.76, "CCSD(T)": 6.69}, "agreement": "They agree on its sign, and span 0.73 eV (12% of ωB97M-V's).", "of_which_eV": {"zero-point": -0.19, "spin–orbit": 0.0}, "dissociation_energy_of_VO(NH2)2⁻_into_these_in_ωB97M-V_eV": 7.08}, {"dissociative attachment": "e⁻ + VO(NH2)2 → V(NH2)2 + O⁻", "eV": {"ωB97M-V": 4.91, "PBE0-D3(BJ)": 5.0, "r²SCAN-D4": 5.52, "B2GP-PLYP-D3(BJ)": 5.62, "CCSD(T)": 5.6}, "agreement": "They agree on its sign, and span 0.71 eV (14% of ωB97M-V's).", "of_which_eV": {"zero-point": -0.15, "spin–orbit": 0.0}, "dissociation_energy_of_VO(NH2)2⁻_into_these_in_ωB97M-V_eV": 5.84}, {"ion pair": "e⁻ + VO(NH2)2 → V(NH2)2⁺ + O⁻ + e⁻", "eV": {"ωB97M-V": 11.88, "PBE0-D3(BJ)": 11.9, "r²SCAN-D4": 12.25, "B2GP-PLYP-D3(BJ)": 12.5, "CCSD(T)": 12.49}, "agreement": "They agree on its sign, and span 0.62 eV (5% of ωB97M-V's).", "of_which_eV": {"zero-point": -0.11, "spin–orbit": 0.0}}]}, {"parts": [{"species": "VO(NH2)", "name": "amidooxovanadium", "spins": {"VO(NH2)": "triplet", "VO(NH2)⁺": "doublet", "VO(NH2)⁻": "quartet"}, "in_ωB97M-V_eV": {"adiabatic ionisation energy": 7.52, "adiabatic electron affinity": 1.18}}, {"species": "NH2", "name": "amino radical", "spins": {"NH2": "doublet", "NH2⁺": "triplet", "NH2⁻": "singlet"}, "in_ωB97M-V_eV": {"adiabatic ionisation energy": 11.11, "adiabatic electron affinity": 0.67}}], "thresholds": [{"bond dissociation energy at 0 K": "VO(NH2)2 → VO(NH2) + NH2", "eV": {"ωB97M-V": 3.96, "PBE0-D3(BJ)": 3.99, "r²SCAN-D4": 4.29, "B2GP-PLYP-D3(BJ)": 4.27, "CCSD(T)": 4.36}, "agreement": "They agree on its sign, and span 0.40 eV (10% of ωB97M-V's).", "of_which_eV": {"zero-point": -0.21, "spin–orbit": 0.0}}, {"dissociative ionisation": "e⁻ + VO(NH2)2 → VO(NH2)⁺ + NH2 + 2 e⁻", "eV": {"ωB97M-V": 11.47, "PBE0-D3(BJ)": 11.43, "r²SCAN-D4": 11.47, "B2GP-PLYP-D3(BJ)": 11.51, "CCSD(T)": 11.58}, "agreement": "They agree on its sign, and span 0.15 eV (1% of ωB97M-V's).", "of_which_eV": {"zero-point": -0.16, "spin–orbit": 0.0}, "dissociation_energy_of_VO(NH2)2⁺_into_these_in_ωB97M-V_eV": 3.45}, {"dissociative ionisation": "e⁻ + VO(NH2)2 → VO(NH2) + NH2⁺ + 2 e⁻", "eV": {"ωB97M-V": 15.06, "PBE0-D3(BJ)": 15.08, "r²SCAN-D4": 15.37, "B2GP-PLYP-D3(BJ)": 15.35, "CCSD(T)": 15.49}, "agreement": "They agree on its sign, and span 0.43 eV (3% of ωB97M-V's).", "of_which_eV": {"zero-point": -0.28, "spin–orbit": 0.0}, "dissociation_energy_of_VO(NH2)2⁺_into_these_in_ωB97M-V_eV": 7.04}, {"dissociative attachment": "e⁻ + VO(NH2)2 → VO(NH2)⁻ + NH2", "eV": {"ωB97M-V": 2.77, "PBE0-D3(BJ)": 2.68, "r²SCAN-D4": 2.93, "B2GP-PLYP-D3(BJ)": 3.09, "CCSD(T)": 3.05}, "agreement": "They agree on its sign, and span 0.41 eV (15% of ωB97M-V's).", "of_which_eV": {"zero-point": -0.24, "spin–orbit": 0.0}, "dissociation_energy_of_VO(NH2)2⁻_into_these_in_ωB97M-V_eV": 3.7}, {"dissociative attachment": "e⁻ + VO(NH2)2 → VO(NH2) + NH2⁻", "eV": {"ωB97M-V": 3.29, "PBE0-D3(BJ)": 3.45, "r²SCAN-D4": 3.76, "B2GP-PLYP-D3(BJ)": 3.63, "CCSD(T)": 3.64}, "agreement": "They agree on its sign, and span 0.47 eV (14% of ωB97M-V's).", "of_which_eV": {"zero-point": -0.22, "spin–orbit": 0.0}, "dissociation_energy_of_VO(NH2)2⁻_into_these_in_ωB97M-V_eV": 4.21}, {"ion pair": "e⁻ + VO(NH2)2 → VO(NH2)⁺ + NH2⁻ + e⁻", "eV": {"ωB97M-V": 10.8, "PBE0-D3(BJ)": 10.89, "r²SCAN-D4": 10.93, "B2GP-PLYP-D3(BJ)": 10.86, "CCSD(T)": 10.86}, "agreement": "They agree on its sign, and span 0.13 eV (1% of ωB97M-V's).", "of_which_eV": {"zero-point": -0.17, "spin–orbit": 0.0}}]}], "notes": ["In ωB97M-V the lowest dissociative ionisation here is e⁻ + VO(NH2)2 → VO(NH2)⁺ + NH2 + 2 e⁻, at 11.47 eV. It's the lowest in the other methods too.", "In ωB97M-V the lowest dissociative attachment here is e⁻ + VO(NH2)2 → VO(NH2)⁻ + NH2, at 2.77 eV. It's the lowest in the other methods too."]}, "structures": [{"species": "VO(NH2)2", "spin": "doublet", "⟨S²⟩_in_ωB97M-V": 0.76, "in_ωB97X-D3(BJ)": {"parts": [{"part": "V", "count": 1, "Hirshfeld_charge_e": 0.55, "Hirshfeld_spin": 1.06}, {"part": "O", "count": 1, "distances_Å": {"V–O": 1.563}, "Hirshfeld_charge_e": -0.35, "Hirshfeld_spin": -0.05}, {"part": "NH2", "count": 2, "distances_Å": {"V–N": 1.859}, "Hirshfeld_charge_e": -0.1, "Hirshfeld_spin": -0.01}], "angles_degrees": {"N–V–N": [125], "N–V–O": [118]}, "zero_point_energy_eV": 1.465, "harmonic_wavenumbers_cm⁻¹": "114 167 246 403 413 502 538 544 569 669 770 1133 1550 1556 3569 3571 3662 3662", "atoms_Å": "V 0.000 0.000 0.000; O -0.712 -0.530 -1.287; N 1.572 -0.842 0.528; H 2.135 -0.609 1.335; H 1.995 -1.618 0.037; N -0.783 1.428 0.898; H -0.434 1.871 1.737; H -1.639 1.882 0.610"}}, {"species": "VO(NH2)2⁺", "spin": "singlet", "spins_relaxed": ["singlet", "triplet"], "starts_relaxed": {"by the learned potential": 30, "by DFT": 8}, "in_ωB97X-D3(BJ)": {"parts": [{"part": "V", "count": 1, "Hirshfeld_charge_e": 0.9}, {"part": "O", "count": 1, "distances_Å": {"V–O": 1.523}, "Hirshfeld_charge_e": -0.18}, {"part": "NH2", "count": 2, "distances_Å": {"V–N": 1.783}, "Hirshfeld_charge_e": 0.14}], "angles_degrees": {"N–V–N": [117], "N–V–O": [110]}, "zero_point_energy_eV": 1.528, "harmonic_wavenumbers_cm⁻¹": "175 240 292 456 564 610 640 703 748 800 863 1224 1549 1554 3505 3515 3605 3606", "atoms_Å": "V 0.000 0.000 0.000; O -0.358 -0.187 -1.469; N 1.701 -0.458 0.278; H 2.241 -0.228 1.109; H 2.299 -0.862 -0.438; N -0.487 1.626 0.546; H -0.175 2.073 1.406; H -1.004 2.284 -0.032"}}, {"species": "VO(NH2)2⁻", "spin": "triplet", "⟨S²⟩_in_ωB97M-V": 2.02, "spins_relaxed": ["singlet", "triplet"], "electronic_energies_of_other_low_spins_over_this_one_eV": {"singlet": {"ωB97M-V": 0.25, "PBE0-D3(BJ)": 0.3, "r²SCAN-D4": 0.19, "B2GP-PLYP-D3(BJ)": 0.32, "note": "This is a mixture of spins (⟨S²⟩ is 0.76 in ωB97M-V), so the pure singlet's gap may differ much."}}, "starts_relaxed": {"by the learned potential": 52, "by DFT": 14}, "in_ωB97X-D3(BJ)": {"parts": [{"part": "V", "count": 1, "Hirshfeld_charge_e": 0.21, "Hirshfeld_spin": 1.98}, {"part": "O", "count": 1, "distances_Å": {"V–O": 1.631}, "Hirshfeld_charge_e": -0.54, "Hirshfeld_spin": -0.07}, {"part": "NH2", "count": 1, "distances_Å": {"V–N": 1.986}, "Hirshfeld_charge_e": -0.35, "Hirshfeld_spin": 0.05}, {"part": "NH2", "count": 1, "distances_Å": {"V–N": 1.978}, "Hirshfeld_charge_e": -0.32, "Hirshfeld_spin": 0.03}], "angles_degrees": {"N–V–N": [113], "N–V–O": [123, 124]}, "zero_point_energy_eV": 1.365, "harmonic_wavenumbers_cm⁻¹": "22 145 149 202 248 320 360 491 526 537 601 972 1538 1555 3526 3563 3604 3654", "atoms_Å": "V 0.000 0.000 0.000; O -0.457 -0.326 -1.532; N 1.561 -0.871 0.865; H 2.494 -0.796 0.475; H 1.498 -1.783 1.304; N -0.968 1.236 1.203; H -0.538 1.630 2.030; H -1.814 1.751 1.003"}}], "notes_on_the_results": {"doubts": ["ωB97M-V is 0.68 eV from CCSD(T) for e⁻ + VO(NH2)2 → V(NH2)2 + O⁻ (and over 0.35 eV for the adiabatic ionisation energy, the vertical ionisation energy and 7 more thresholds), so the main value is unsure.", "CCSD(T) is unsure, since its triples move it by 1.27 eV for e⁻ + VO(NH2)2 → V(NH2)2 + O⁺ + 2 e⁻ (and over 0.6 eV for the adiabatic ionisation energy, the vertical ionisation energy and 7 more thresholds).", "The methods disagree on the spin of V(NH2)2⁻: the triplet is lower in ωB97M-V, by up to 0.06 eV. The relaxed V(NH2)2⁻ is taken as the quintet in every method.", "In the reference determinant of B2GP-PLYP-D3(BJ), VO(NH2)⁺ is a mixture of spins (⟨S²⟩ is 1.00, against 0.75 for a pure doublet), which makes B2GP-PLYP-D3(BJ) less sure."]}, "run_times": ["ωB97X-D3(BJ) relaxations of a neutral species, with its vibrations, and its single points in four functionals and with spin–orbit coupling, and its ions at that structure, its Hartree–Fock orbitals and its dipole in small fields, in PySCF, 5 runs (1 to 8 atoms): 36 to 919 s each on 4 vCPUs (AMD EPYC, Intel Xeon).", "CCSD(T) in a quadruple-zeta basis, in PySCF, 6 runs (8 atoms): 79 to 725 s each on 16 vCPUs (AMD EPYC, Intel Xeon).", "search over the ions' shapes, conformers and spins, with the learned potential OrbMol-v2, 4 runs (3 to 8 atoms): 16 to 56 s each on 4 vCPUs (AMD EPYC).", "ωB97X-D3(BJ) relaxations of a cation, with its vibrations, and its single points in four functionals and with spin–orbit coupling, in PySCF, 5 runs (1 to 8 atoms): 7 to 971 s each on 4 vCPUs (AMD EPYC).", "ωB97X-D3(BJ) relaxations of an anion, with its vibrations, and its single points in four functionals and with spin–orbit coupling, in PySCF, 5 runs (1 to 8 atoms): 10 to 1,679 s each on 4 vCPUs (AMD EPYC).", "search over shapes, conformers and spins, with the learned potential OrbMol-v2, 2 runs (5 to 7 atoms): 17 to 19 s each on 4 vCPUs (AMD EPYC).", "CCSD(T) in a quadruple-zeta basis, in PySCF, 9 runs (5 to 7 atoms): 127 to 616 s each on 8 vCPUs (AMD EPYC, Intel Xeon).", "CCSD(T) in a quadruple-zeta basis, in PySCF, 6 runs (1 to 3 atoms): 5 to 10 s each on 4 vCPUs (AMD EPYC)."]}